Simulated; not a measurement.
{"formula": "C8H5F3N2O", "space_group": "P-1", "property": "refractive index and optical absorption", "method": {"name": "r²SCAN+rVV10 by independent particles, moved to HSE06's gap, without excitons, local fields, phonons or spin–orbit coupling", "program": "dft", "known_error": "In our tests on three crystals of molecules or rare-gas atoms the refractive index was 6 to 9% too high, partly because their relaxed cells are denser than the measured ones."}, "notes": ["Local fields, which are strong in a molecule or a molecular ion, would lower the index most along its bonds, and can halve the birefringence, though they hardly changed a carbonate's.", "The onsets rest on HSE06's gap, which is too narrow in such crystals, and leave out excitons, which lower a real edge and so take back much of that error, or reverse it. In our two tests, that gap lay 0.3 and 0.4 eV above the measured edge of absorption.", "Coordinates of k are in the reciprocal axes of the conventional cell.", "The remaining notes are on the crystal's structure and ground state.", "In a crystal of molecules, the gap in r²SCAN+rVV10 was typically 35 to 45% narrower than by G₀W₀ in our tests."], "values": {"refractive_index_at_long_wavelengths": 1.75, "electronic_permittivity": 3.11, "refractive_index_at_589_nm": 1.82, "refractive_index_at_589_nm_by_polarisation": {"at 20° from b": 1.49, "at 34° from a": 1.8, "at 15° from c": 2.16}, "birefringence_at_long_wavelengths": 0.544, "birefringence_at_589_nm": 0.676, "abbe_number": 13, "onset_of_direct_absorption_at_1_per_μm_eV": 3.43, "onset_above_band_gap_eV": 0.07, "onset_of_direct_absorption_at_10_per_μm_eV": 3.52, "direct_absorption_at_589_nm_per_μm": 0, "efficiency_of_an_ideal_solar_cell_0.5_μm_thick_by_direct_absorption_percent": 1.5}, "structure": {"cell": {"a": 7, "b": 7.109, "c": 8.31, "alpha": 106.2, "beta": 93.53, "gamma": 107.46}, "sites": [["C", "2i", 0.0173, 0.251, 0.0324], ["C", "2i", 0.0531, 0.2595, 0.3267], ["C", "2i", 0.0906, 0.2991, 0.8891], ["C", "2i", 0.1377, 0.3002, 0.1877], ["C", "2i", 0.1542, 0.8365, 0.6924], ["C", "2i", 0.1985, 0.8545, 0.9888], ["C", "2i", 0.2603, 0.897, 0.5565], ["C", "2i", 0.3645, 0.4043, 0.2096], ["H", "2i", 0.1453, 0.2991, 0.4483], ["H", "2i", 0.1702, 0.8108, 0.4318], ["H", "2i", 0.2867, 0.0626, 0.5779], ["H", "2i", 0.4077, 0.8751, 0.5619], ["H", "2i", 0.4243, 0.9639, 0.8578], ["O", "2i", 0.316, 0.9163, 0.1246], ["N", "2i", 0.1423, 0.3399, 0.7696], ["N", "2i", 0.2688, 0.8888, 0.8445], ["F", "2i", 0.4096, 0.6099, 0.2418], ["F", "2i", 0.4412, 0.3327, 0.0702], ["F", "2i", 0.4621, 0.3741, 0.3391]], "relaxed_in": "r²SCAN+rVV10", "starting_structure": "a measured one from the Crystallography Open Database"}, "ground_state": {"method": "r²SCAN+rVV10", "program": "dft", "energy_above_hull_meV_per_atom": 266, "magnetic_order": "none"}, "notes_on_the_results": {"notes": ["Every transition is moved up by 0.72 eV, which makes the least direct gap 3.43 eV, as in HSE06. The band gap in HSE06 is 3.36 eV, and without phonons nothing is absorbed between the two.", "The transition across r²SCAN+rVV10's least direct gap, at a point near k = (0.06, 0.45, −0.42), is weak: its Kane energy 2|p|²/m is 0.67 eV, as a mean over polarisations. The first transition at that point whose mean Kane energy is 1 eV or more lies 1.96 eV higher. But absorption is strong just above that gap, so the transition across the least direct gap doesn't describe the edge.", "Some polarisation reaches 1 per μm at 3.43 eV, but from 4.16 to 4.51 eV none does, and only at 5.36 eV do they all. The first polarisation lies at 23° from c and the last at 47° from a, 44° apart. In between, the strongest absorption falls back to 0.00 per μm, at 4.24 eV.", "Up to 10 eV, the mean ε₂, smoothed by 0.1 eV, has 6 peaks, of which the lowest in energy and the most prominent are 3.6 at 3.7 eV, 3.6 at 4.0 eV, 5.3 at 5.5 eV and 4.1 at 7.3 eV.", "The mean indices, the absorption, its onsets and the efficiency are from n and k averaged over the three principal polarisations, whose permittivities are the eigenvalues of the complex tensor. The electronic permittivity is the mean of those eigenvalues in the static limit, and so needn't be the mean index squared.", "At photon energies where a polarisation has a negative ε₁ and an ε₂ under 0.05, it reflects light and hardly absorbs it, so its k counts as zero in the absorption, the onsets and the efficiency.", "The remaining notes are on the crystal's structure and ground state.", "Its volume ends 10% smaller and its cell's b ends 6% shorter than in the measured structure from which it began. The calculation leaves out thermal and zero-point expansion."]}, "run_times": {"this_property": ["HSE06 single point with band energies (38 atoms, 36 k-points, bands at 8 k-points): 31 s on 32 vCPUs (AMD EPYC).", "r²SCAN+rVV10 single point with independent-particle optics (38 atoms, 48 k-points, 166 bands, k·p interpolation between the k-points): 31 s on 16 vCPUs (AMD EPYC).", "r²SCAN+rVV10 single point with independent-particle optics (38 atoms, 48 k-points, 1 k-point for the optics, 54 empty bands): 22 s on 16 vCPUs (AMD EPYC).", "Together these used 31 vCPU-minutes."]}}